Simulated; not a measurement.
{"formula": "NiMo6Se8", "space_group": "P1", "property": "plasma frequency and Fermi velocity", "method": {"name": "r²SCAN", "program": "The DFT code and BoltzTraP2 26.3.1", "known_error": "In our tests on 28 metals, its plasma frequencies missed the measured ones by 13% in the median and were mostly too high, most of all in the magnets Fe and FeSn, at 1.7 and 2.6 times the measured."}, "notes": ["BoltzTraP2 interpolated the bands from 7222 irreducible k-points. The sums over the Fermi surface are at 300 K, without spin–orbit coupling. The plasma frequency is Drude's, unscreened. All electrons are taken to have one mean free path λ, which isn't calculated. Correlations that make electrons heavier are left out."], "caution": "Some of these results are doubtful; see the notes after them.", "values": {"plasma_frequency_eV": 0.59, "rms_fermi_velocity_1e5_m_per_s": 1.51, "resistivity_times_mean_free_path_1e-16_ohm_m2": 231, "lowest_plasma_frequency_eV": 0.42, "highest_plasma_frequency_eV": 0.76, "resistivity_times_mean_free_path_along_best_axis_1e-16_ohm_m2": 149, "resistivity_times_mean_free_path_along_worst_axis_1e-16_ohm_m2": 404}, "structure": {"cell": {"a": 6.771, "b": 6.803, "c": 6.812, "alpha": 88.69, "beta": 89.92, "gamma": 86.05}, "sites": [["Ni", "1a", 0, 0, 0], ["Mo", "1a", 0.0657, 0.9471, 0.3631], ["Mo", "1a", 0.2461, 0.2513, 0.492], ["Mo", "1a", 0.2897, 0.9123, 0.6979], ["Mo", "1a", 0.376, 0.0767, 0.1605], ["Mo", "1a", 0.4204, 0.73, 0.3867], ["Mo", "1a", 0.5957, 0.0433, 0.5088], ["Se", "1a", 0.0544, 0.2899, 0.1598], ["Se", "1a", 0.1039, 0.6249, 0.5591], ["Se", "1a", 0.238, 0.7462, 0.0552], ["Se", "1a", 0.452, 0.2315, 0.8041], ["Se", "1a", 0.5623, 0.3625, 0.3029], ["Se", "1a", 0.6223, 0.7169, 0.698], ["Se", "1a", 0.7203, 0.8812, 0.1814], ["Se", "1a", 0.944, 0.1249, 0.6766]], "relaxed_in": "r²SCAN", "starting_structure": "a calculated one from the Alexandria database"}, "ground_state": {"method": "r²SCAN", "program": "dft", "energy_above_hull_meV_per_atom": 36, "magnetic_order": "none"}, "notes_on_the_results": {"notes": ["The plasma frequency is 0.76 eV at 22° from c, 0.52 at 23° from [01−1] and 0.42 at 3° from the normal to the bc plane, with a root mean square of 0.59. On their own k-mesh, these sums have 0.12 states per eV and atom at the Fermi level.", "The resistivity times λ is 149 × 10⁻¹⁶ Ω m² at 22° from [011], 265 at 22° from [01−1] and 404 at 2° from a, with a harmonic mean of 231.", "In this method it has few carriers, whose number rests on a slight overlap of the bands, so these figures are only rough.", "The remaining notes are on the crystal's structure and ground state.", "The ground state's bands, in r²SCAN, touch or overlap only slightly, and that functional can close a real gap."]}, "run_times": {"this_property": ["r²SCAN single point with band energies, 17 runs (15 atoms, 144 k-points): from 47 s (bands at 126 k-points) to 2.7 min (bands at 1,032 k-points) on 16 vCPUs (AMD EPYC), summing to 34 min.", "BoltzTraP2, band interpolation and Boltzmann transport, 4 runs (15 atoms, 6 bands): from 3 s (126 irreducible k-points) to 37 s (2,550 irreducible k-points) on 4 vCPUs (Intel Xeon), summing to 49 s.", "BoltzTraP2, band interpolation and Boltzmann transport (15 atoms, 6 bands, 7,222 irreducible k-points): 1.9 min on 32 vCPUs (AMD EPYC).", "Together these used 10 vCPU-hours."]}}